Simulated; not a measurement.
{"formula": "Ti2Fe2Rh2GaAl", "space_group": "P-4m2", "property": "relaxed structure and formation energy", "method": {"name": "r²SCAN", "program": "dft", "known_error": "On alloys and other crystals with few anions or none in our tests, it missed measured formation enthalpies by 0.05 eV per atom and volumes by 1.5% on average. Its competing phases and elements may have used any of our builds. Put on one zero, their energies agreed within 0.13 meV per atom in nine of ten, but about one magnetic run in fifty ended in another state."}, "notes": ["A learned potential took the relaxation's first steps, and DFT finished it. No distortion of lower symmetry was looked for, except any that an order of spins or orbitals brings, so the crystal may be unstable against one.", "The hull is built from a list of measured and predicted phases of these elements, in the same method. Most of those were relaxed by a learned potential and then loosely by DFT, which in a few left the potential's cell as it was.", "In our tests the cohesive energies of 22 transition metals missed by 0.4 eV per atom on average, and a compound carries its elements' errors in proportion.", "A label such as Ti1 counts that element's sites, in the structure's order.", "Our list of phases has no other structure of this formula, so none was compared.", "r²SCAN puts the magnetic metals Cr, Fe and Co too low in energy beside many of their compounds, so one that has been made can seem unstable, most of all where that element is among its competing phases. In our tests, the formation energies of CoSb, Co₂P, Zr₂Co, HfCo₂, FeGe, FeSi and Cr₃Si lay about 0.1 to 0.2 eV per atom above measured ones, but those of Pt's alloys with Cr or Fe (CrPt₃, FePt, FePt₃ and Fe₃Pt) lay about as far below.", "In an intermetallic compound, boride, carbide or silicide of a transition metal, the gap in r²SCAN can be too wide as well as too narrow."], "caution": "Some of these results are doubtful; see the notes after them.", "values": {"formation_energy_eV_per_atom": -0.66, "energy_above_hull_meV_per_atom": 30, "cohesive_energy_eV_per_atom": 5.16, "band_gap_eV": 0.21, "gap_is_direct": false, "least_direct_gap_eV": 0.23, "density_g_per_cm3": 8.14, "volume_Å3_per_atom": 13.0, "magnetic_order": "none", "dimensions_of_bonding": 3, "is_polar": false, "nearest_neighbours_Å": {"Rh–Al": 2.56, "Ti–Fe": 2.56, "Ti–Rh": 2.56, "Fe–Ga": 2.57}, "neighbours": {"Ti1": "4 Fe at 2.57 Å, 4 Rh at 2.57 Å, 4 Ga at 2.96 Å and 2 Al at 2.96 Å", "Ti2": "4 Rh at 2.56 Å, 4 Fe at 2.56 Å, 4 Al at 2.96 Å and 2 Ga at 2.96 Å", "Fe": "4 Ti (2 at 2.56 and 2 at 2.57 Å), 2 Al at 2.56 Å, 2 Ga at 2.57 Å and 6 Rh (1 at 2.95, 4 at 2.96 and 1 at 2.98 Å)", "Rh": "4 Ti (2 at 2.56 and 2 at 2.57 Å), 2 Al at 2.56 Å, 2 Ga at 2.57 Å and 6 Fe (1 at 2.95, 4 at 2.96 and 1 at 2.98 Å)", "Ga": "4 Fe at 2.57 Å, 4 Rh at 2.57 Å and 6 Ti at 2.96 Å", "Al": "4 Rh at 2.56 Å, 4 Fe at 2.56 Å and 6 Ti at 2.96 Å"}, "lowest_mixture_of_other_formulas": [{"formula": "Ti2Fe3Ga", "space_group": "P6_3/mmc", "share_of_atoms": 0.5, "formation_energy_eV_per_atom": -0.316, "structure_is_by_analogy": true}, {"formula": "RhAl", "space_group": "Pm-3m", "share_of_atoms": 0.167, "formation_energy_eV_per_atom": -1.167, "structure_is_from": "the Materials Project"}, {"formula": "Rh2TiAl", "space_group": "I4/mmm", "share_of_atoms": 0.167, "formation_energy_eV_per_atom": -1.077, "structure_is_from": "OQMD"}, {"formula": "Rh2TiGa", "space_group": "I4/mmm", "share_of_atoms": 0.167, "formation_energy_eV_per_atom": -0.951, "structure_is_from": "OQMD"}], "energy_above_that_mixture_meV_per_atom": 30}, "structure": {"cell": {"a": 4.19, "c": 5.926}, "sites": [["Ti", "1a", 0, 0, 0], ["Ti", "1c", 0.5, 0.5, 0.5], ["Fe", "2g", 0, 0.5, 0.2506], ["Rh", "2g", 0, 0.5, 0.7476], ["Ga", "1b", 0.5, 0.5, 0], ["Al", "1d", 0, 0, 0.5]], "relaxed_in": "r²SCAN", "before_relaxation": {"source": "a calculated one from the Open Quantum Materials Database", "space_group": "P-4m2", "cell": {"a": 4.213, "c": 5.962}, "sites": [["Ti", "1a", 0, 0, 0], ["Ti", "1c", 0.5, 0.5, 0.5], ["Fe", "2g", 0, 0.5, 0.2507], ["Rh", "2g", 0, 0.5, 0.7474], ["Ga", "1b", 0.5, 0.5, 0], ["Al", "1d", 0, 0, 0.5]]}}, "notes_on_the_results": {"notes": ["With a gap as narrow as this crystal's, r²SCAN can put the wrong valley lowest, as it does in Ge.", "The formation energy is relative to ω-Ti (lower in r²SCAN than its usual form), ferromagnetic bcc Fe, fcc Rh, α-Ga and fcc Al.", "No lower state came from starting with parallel or opposed spins.", "The band gap is indirect, from Γ to Z. The least direct gap lies at Γ."]}, "run_times": {"relaxation_and_ground_state": ["The learned potential PET-OMat, first guess at the structure, which DFT may not use (8 atoms): 8 s on 4 vCPUs (AMD EPYC).", "r²SCAN single point, 8 runs: from 6 s (8 atoms, 108 k-points, light settings) to 41 s (16 atoms, 128 k-points, spin-polarised, light settings) on 4 vCPUs (AMD EPYC), summing to 2.2 min.", "r²SCAN single point (16 atoms, 128 k-points, spin-polarised, light settings): 16 s on 16 vCPUs (AMD EPYC).", "r²SCAN relaxation (8 atoms, 245 k-points, 5 steps): 12 s on 4 vCPUs (AMD EPYC).", "r²SCAN relaxation, 4 runs (8 atoms, 288 k-points, spin-polarised, 8 steps): 24 to 33 s each on 16 vCPUs (AMD EPYC), summing to 2.0 min.", "r²SCAN single point (8 atoms, 256 k-points, spin-polarised, light settings): 43 s on 4 vCPUs (AMD EPYC).", "r²SCAN single point with band energies, 2 runs (8 atoms, 216 k-points): 14 s (bands at 27 k-points) and 22 s (bands at 138 k-points) on 4 vCPUs (AMD EPYC).", "Together these used 51 vCPU-minutes."]}}